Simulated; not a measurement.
{"formula": "LiHC2O2", "space_group": "P-1", "property": "effective masses", "method": {"name": "r²SCAN without spin–orbit coupling or phonons, as the bare bands' conductivity masses, averaged over each edge's carriers at 300 K", "program": "The DFT code and BoltzTraP2 26.3.1"}, "notes": ["A carrier's mass is the harmonic mean over directions.", "The distance to the next band is the least at one k-point, among the states within 0.1 eV of the edge.", "Coordinates of k are in the reciprocal axes of the conventional cell.", "The remaining notes are on the crystal's structure and ground state.", "The gap in r²SCAN is typically 20 to 30% too narrow, by our tests."], "caution": "Some of these results are doubtful; see the notes after them.", "structure": {"cell": {"a": 3.329, "b": 4.932, "c": 7.445, "alpha": 77.04, "beta": 86.69, "gamma": 78.76}, "sites": [["Li", "2i", 0.0504, 0.3222, 0.3779], ["H", "2i", 0.3568, 0.3225, 0.9499], ["C", "2i", 0.3, 0.0619, 0.7527], ["C", "2i", 0.4175, 0.1058, 0.9323], ["O", "2i", 0.0968, 0.2726, 0.6457], ["O", "2i", 0.3971, 0.8182, 0.7165]], "relaxed_in": "r²SCAN", "starting_structure": "a measured one from the Crystallography Open Database"}, "values": {"electron_mass_mₑ": 4.1, "electron_masses_by_direction_mₑ": {"at 18° from [10−1]": 2.6, "at 31° from [101]": 3.6, "at 12° from b": 14}, "electron_density_of_states_mass_mₑ": 6.4, "effective_density_of_conduction_states_at_300_K_per_cm3": 4.1e+20, "conduction_bottom_at": "near k = (0.52, 0.27, 0.15)", "distance_to_the_next_conduction_band_eV": 2.84, "hole_mass_mₑ": 4.9, "hole_masses_by_direction_mₑ": {"at 18° from c": 2.8, "at 24° from [1−10]": 5.2, "at 29° from [110]": 17}, "hole_density_of_states_mass_mₑ": 9.2, "effective_density_of_valence_states_at_300_K_per_cm3": 7e+20, "valence_top_at": "near k = (0.07, 0.12, 0.29)", "distance_to_the_next_valence_band_eV": 0.01}, "ground_state": {"method": "r²SCAN", "program": "dft", "energy_above_hull_meV_per_atom": 159, "magnetic_order": "none"}, "notes_on_the_results": {"notes": ["HSE06 puts the valence top at zone-boundary point k = (0, 0.5, 0), so the holes' masses may differ from these."], "on_the_method": {"known_error": "We have no test on bands as narrow as its electrons' and holes', whose masses depend strongly on the functional, and whose real carriers often hop as small polarons."}}, "run_times": {"this_property": ["r²SCAN single point with band energies, 5 runs (12 atoms, 100 k-points): from 5 s (bands at 105 k-points) to 8 s (bands at 320 k-points) on 16 vCPUs (AMD EPYC), summing to 33 s.", "r²SCAN single point with band energies (12 atoms, 100 k-points, bands at 2 k-points): 7 s on 4 vCPUs (AMD EPYC).", "BoltzTraP2, band interpolation and Boltzmann transport (12 atoms, 5 bands, 633 irreducible k-points): 20 s on 4 vCPUs (Intel Xeon).", "Together these used 11 vCPU-minutes."]}}